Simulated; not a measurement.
{"formula": "Rb2Cu2TiS4", "space_group": "P4_2/mcm", "property": "the band gap as a Kohn–Sham gap plus an explicit derivative discontinuity", "method": {"name": "the GLLB-SC potential, starting from the crystal as relaxed in r²SCAN", "program": "GPAW 26.7.0", "run_in": "GLLB-SC", "in_general": "Kuisma and colleagues' potential (2010) models exact exchange, and jumps when an electron is added. It runs self-consistently on the ground state's structure, in any antiferromagnetic order, without spin–orbit coupling. Against measured gaps (Tran and Blaha's list, 2017), at measured cells, ours err by 0.35 eV without bias for 29 common s–p semiconductors. They average 0.8 eV too high for 19 wide-gap insulators, and 0.9 too low for four copper(I) compounds. GPAW gives the levels and the discontinuity, and our own scripts find the band edges. Any check in JDFTx uses pseudopotentials from an atomic solver of our own, since it can't read GPAW's files."}, "structure": {"cell": {"a": 5.591, "c": 13.294}, "sites": [["Rb", "4i", 0.2611, 0.2611, 0], ["Cu", "4e", 0, 0.5, 0.25], ["Ti", "2b", 0, 0, 0.25], ["S", "8o", 0.2387, 0.2387, 0.3454]], "relaxed_in": "r²SCAN", "starting_structure": "a measured one from the Crystallography Open Database"}, "values": {"band_gap_in_GLLB-SC_in_eV": 3.16, "excess_of_the_least_direct_gap_over_the_band_gap_in_GLLB-SC_in_eV": 0.19}, "notes_on_the_results": {"notes": ["Band gap in GLLB-SC, by GPAW, on the structure that r²SCAN gave: 3.16 eV, indirect, from M to Γ. The least direct gap is 3.35 eV, at X.", "The Kohn–Sham levels lie 2.28 eV apart, and the derivative discontinuity raises the empty ones by 0.88 eV.", "Band gap in r²SCAN itself, by our DFT code in the ground state: 1.85 eV, indirect, from M to Γ."]}, "run_times": {"this_calculation": ["GPAW, GLLB-SC ground state and band-edge search (18 atoms, 32 k-points): 5.3 min on 16 vCPUs (Intel Xeon)."]}}